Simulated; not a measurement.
{"formula": "Y2Ir2Ag", "space_group": "Immm", "property": "plasma frequency and Fermi velocity", "method": {"name": "r²SCAN", "program": "The DFT code and BoltzTraP2 26.3.1", "known_error": "In our tests on 28 metals, its plasma frequencies missed the measured ones by 13% in the median and were mostly too high, most of all in the magnets Fe and FeSn, at 1.7 and 2.6 times the measured."}, "notes": ["BoltzTraP2 interpolated the bands from 320 irreducible k-points. The sums over the Fermi surface are at 300 K, without spin–orbit coupling. The plasma frequency is Drude's, unscreened. All electrons are taken to have one mean free path λ, which isn't calculated. Correlations that make electrons heavier are left out."], "structure": {"cell": {"a": 4.428, "b": 5.823, "c": 8.043}, "sites": [["Y", "4i", 0, 0, 0.2902], ["Ir", "4g", 0, 0.286, 0], ["Ag", "2b", 0, 0.5, 0.5]], "relaxed_in": "r²SCAN", "starting_structure": "a calculated one from the Alexandria database"}, "values": {"plasma_frequency_eV": 4.1, "rms_fermi_velocity_1e5_m_per_s": 5.25, "resistivity_times_mean_free_path_1e-16_ohm_m2": 16.5, "lowest_plasma_frequency_eV": 3.72, "highest_plasma_frequency_eV": 4.72, "resistivity_times_mean_free_path_along_best_axis_1e-16_ohm_m2": 13.0, "resistivity_times_mean_free_path_along_worst_axis_1e-16_ohm_m2": 19.6}, "ground_state": {"method": "r²SCAN", "program": "dft", "energy_above_hull_meV_per_atom": 26, "magnetic_order": "none"}, "notes_on_the_results": {"notes": ["The plasma frequency is 4.72 eV along b, 3.79 along c and 3.72 along a, with a root mean square of 4.10. On their own k-mesh, these sums have 0.48 states per eV and atom at the Fermi level.", "The resistivity times λ is 13.0 × 10⁻¹⁶ Ω m² along b, 18.3 along c and 19.6 along a, with a harmonic mean of 16.5."]}, "run_times": {"this_property": ["r²SCAN single point with band energies, 3 runs (5 atoms, 576 k-points): from 16 s (bands at 136 k-points) to 23 s (bands at 320 k-points) on 4 vCPUs (AMD EPYC), summing to 57 s.", "BoltzTraP2, band interpolation and Boltzmann transport, 2 runs (5 atoms, 4 bands): 6 s (136 irreducible k-points) and 6 s (320 irreducible k-points) on 4 vCPUs (AMD EPYC).", "Together these used 4.6 vCPU-minutes."]}}